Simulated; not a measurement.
{"formula": "Au3GaAl", "space_group": "Pmmn", "property": "orbital make-up of the electronic states", "method": {"name": "r²SCAN, with Löwdin's projections of the states", "program": "our DFT code", "known_error": "In our tests on 61 crystals, our DFT code and VASP agreed within 0.05 eV on a centre and 1 point on a share nine times in ten, but another choice of orbitals often changes a share by 10 to 60% of itself, and typically moves a centre by 0.1 eV, or by 0.3 for an early metal's d and 0.7 for a metal's p."}, "notes": ["Our DFT code projects the states on free atoms' orbitals, made orthogonal by Löwdin's method, and our own script averages over energy, so counts and shares are approximate.", "A shell's centre is the mean energy of the middle 80% of its filled states, over all its element's atoms, and its marks are the means around their 10% and 90% points. Its count includes its share of the bonds, so a formally empty shell has one too.", "Energies are from the Fermi level, and states are counted down to −12 eV, or −17 for Ga 4s, Ga 4p and Al 3p. A shell may have gaps between its marks, so its centre is a mean and needn't be a level. Weight in a distant band can pull a mark far out, and the centre too.", "Densities of states are of both spins, and are converged to about 5%, except beside narrow peaks and in dips. Those at the Fermi level are averaged over about 0.1 eV, so beside a steep edge they take in its tail.", "The rest of the states lies in shells that aren't named, such as most elements' outer s, or in no orbital, as between the atoms. Most metals' empty p shells aren't projected on, so their neighbours' counts and shares take in part of that weight.", "These states are calculated without spin–orbit coupling, which would split Au 5d."], "structure": {"origin_choice": 2, "cell": {"a": 4.126, "b": 5.478, "c": 7.897}, "sites": [["Au", "2a", 0.25, 0.25, 0.0838], ["Au", "4e", 0.25, 0.0004, 0.7013], ["Ga", "2b", 0.25, 0.75, 0.1278], ["Al", "2a", 0.25, 0.25, 0.4269]], "relaxed_in": "r²SCAN", "starting_structure": "a calculated one from the Alexandria database"}, "values": {"filled_shells": {"Au 5d": {"electrons_per_atom": 9.6, "centre_eV": -5.25, "lower_mark_eV": -7.0, "upper_mark_eV": -3.6}, "Ga 4s": {"electrons_per_atom": 1.5, "centre_eV": -6.4, "lower_mark_eV": -9.5, "upper_mark_eV": -1.4}, "Ga 4p": {"electrons_per_atom": 2.3, "centre_eV": -3.96, "lower_mark_eV": -7.9, "upper_mark_eV": -0.6}, "Al 3p": {"electrons_per_atom": 2.2, "centre_eV": -4.28, "lower_mark_eV": -8.0, "upper_mark_eV": -0.7}}, "states_at_the_fermi_level_per_eV_per_atom": 0.24, "mean_states_per_eV_per_atom_in_ranges_from_the_fermi_level": {"−1.5 to 0 eV": 0.3, "−0.3 to 0 eV": 0.27, "0 to 0.3 eV": 0.23, "0 to 1.5 eV": 0.28}, "shares_at_the_fermi_level_percent": {"Ga 4p": 29, "Al 3p": 22, "Au 5d": 18, "Ga 4s": 8, "the rest": 24}, "states_at_the_fermi_level_per_eV_per_atom_of_its_element": {"Au 5d": 0.072, "Ga 4s": 0.091, "Ga 4p": 0.34, "Al 3p": 0.26}}, "ground_state": {"method": "r²SCAN", "program": "our DFT code", "energy_above_hull_meV_per_atom": 56, "magnetic_order": "none"}, "notes_on_the_results": {"notes": ["Within 1.5 eV of the Fermi level the density of states, per eV and atom and averaged over about 0.1 eV, is highest (0.36) at the upper end of that range. Within 1.5 eV of the Fermi level it is lowest (0.22) at +0.30 eV."]}, "run_times": {"this_property": ["Our DFT code, r²SCAN single point with density of states (10 atoms, 315 k-points, 1,728-point k-mesh for the density of states): 15 s on 16 vCPUs (AMD EPYC)."]}}